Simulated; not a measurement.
{"formula": "Zr2CoGa2", "space_group": "C2/m", "property": "plasma frequency and Fermi velocity", "method": {"name": "r²SCAN", "program": "The DFT code and BoltzTraP2 26.3.1", "known_error": "In our tests on 28 metals, its plasma frequencies missed the measured ones by 13% in the median and were mostly too high, most of all in the magnets Fe and FeSn, at 1.7 and 2.6 times the measured."}, "notes": ["BoltzTraP2 interpolated the bands from 2451 irreducible k-points. The sums over the Fermi surface are at 300 K, without spin–orbit coupling, averaged over magnetic domains. The plasma frequency is Drude's, unscreened. All electrons are taken to have one mean free path λ, which isn't calculated. Correlations that make electrons heavier are left out.", "These are the figures of the magnetic order that is given, and can change much with that order.", "The remaining notes are on the crystal's structure and ground state.", "r²SCAN puts the magnetic metals Cr, Fe and Co too low in energy beside many of their compounds, so one that has been made can seem unstable, most of all where that element is among its competing phases."], "caution": "The crystal's structure or ground state is in some doubt; see the notes after the results.", "structure": {"cell": {"a": 9.976, "b": 3.932, "c": 9.795, "beta": 115.97}, "sites": [["Zr", "4i", 0.0021, 0, 0.1746], ["Zr", "4i", 0.1877, 0, 0.622], ["Co", "4i", 0.2824, 0, 0.1736], ["Ga", "4i", 0.3488, 0, 0.9477], ["Ga", "4i", 0.468, 0, 0.6111]], "relaxed_in": "r²SCAN", "starting_structure": "a calculated one from the Alexandria database"}, "values": {"plasma_frequency_eV": 1.93, "rms_fermi_velocity_1e5_m_per_s": 2.02, "resistivity_times_mean_free_path_1e-16_ohm_m2": 29.8, "lowest_plasma_frequency_eV": 1.56, "highest_plasma_frequency_eV": 2.39, "resistivity_times_mean_free_path_along_best_axis_1e-16_ohm_m2": 20.5, "resistivity_times_mean_free_path_along_worst_axis_1e-16_ohm_m2": 42.6}, "ground_state": {"method": "r²SCAN", "program": "dft", "energy_above_hull_meV_per_atom": 60, "magnetic_order": "antiferromagnetic"}, "notes_on_the_results": {"notes": ["The plasma frequency is 2.39 eV at 7° from a, 1.72 along b and 1.56 at 7° from the normal to the ab plane, with a root mean square of 1.93. On their own k-mesh, these sums have 0.60 states per eV and atom at the Fermi level.", "The resistivity times λ is 20.5 × 10⁻¹⁶ Ω m² at 8° from a, 35.1 along b and 42.6 at 8° from the normal to the ab plane, with a harmonic mean of 29.8.", "The remaining notes are on the crystal's structure and ground state.", "Only some starts reach its moments, and DFT often gives such a metal moments that the real one lacks, so this one's may not be real."]}, "run_times": {"this_property": ["r²SCAN single point with band energies, 13 runs (20 atoms, 400 k-points, spin-polarised): from 1.7 min (bands at 109 k-points) to 3.6 min (bands at 332 k-points) on 16 vCPUs (AMD EPYC), summing to 40 min.", "BoltzTraP2, band interpolation and Boltzmann transport, 4 runs (20 atoms, 22 bands): from 4 s (109 irreducible k-points) to 29 s (2,451 irreducible k-points) on 4 vCPUs (AMD EPYC), summing to 45 s.", "Together these used 11 vCPU-hours."]}}